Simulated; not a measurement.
{"formula": "ZrTi2Ni3PdAs4", "space_group": "Pm", "property": "Bader charges", "method": {"name": "r²SCAN, with Bader's analysis of the density", "program": "our DFT code", "known_error": "In our tests on over 100 crystals, our DFT code's and VASP's mean charges of an element differed by 0.01 e in the median, and by about 0.3 e at most, in perchlorates, where our DFT code's match a calculation with all the electrons."}, "notes": ["Sites are numbered by element in the order of the structure's list, and are given only where an element's atoms differ by 0.05 e or more.", "A Bader charge is not an oxidation state: in a salt it's usually smaller, and in an alloy it also counts how the atoms share the space.", "Our own script averages the atoms' charges, and gives any maximum of the density on a bond between two like atoms of a non-metal or metalloid to those atoms.", "Electrons between the atoms, as in an electride, count as an atom's unless the density has a maximum there."], "values": {"mean_charges_e": {"Zr": 1.6, "Ti": 1.45, "Ni": -0.19, "Pd": -0.42, "As": -0.88}, "charges_of_unlike_sites_e": {"Ti1": 1.42, "Ti2": 1.48, "Ni1": -0.14, "Ni2": -0.21, "Ni3": -0.21, "As1": -0.85, "As2": -0.65, "As3": -0.95, "As4": -1.07}, "mean_basin_volumes_Å3": {"Zr": 13.2, "Ti": 10.5, "Ni": 12.7, "Pd": 18.6, "As": 20.3}}, "structure": {"cell": {"a": 6.363, "b": 3.734, "c": 7.238, "beta": 90.73}, "sites": [["Zr", "1a", 0, 0, 0], ["Ti", "1a", 0.4912, 0, 0.1287], ["Ti", "1b", 0.9324, 0.5, 0.6192], ["Ni", "1a", 0.0906, 0, 0.373], ["Ni", "1b", 0.3081, 0.5, 0.8742], ["Ni", "1b", 0.845, 0.5, 0.257], ["Pd", "1a", 0.6024, 0, 0.7365], ["As", "1a", 0.2143, 0, 0.6773], ["As", "1a", 0.7108, 0, 0.4158], ["As", "1b", 0.2271, 0.5, 0.2113], ["As", "1b", 0.6961, 0.5, 0.9489]], "relaxed_in": "r²SCAN", "starting_structure": "a calculated one from the Open Quantum Materials Database"}, "ground_state": {"method": "r²SCAN", "program": "our DFT code", "energy_above_hull_meV_per_atom": 35, "magnetic_order": "none"}, "run_times": {"this_property": ["Our DFT code, r²SCAN single point with Bader charges (11 atoms, 512 k-points): 52 s on 16 vCPUs (Intel Xeon)."]}}